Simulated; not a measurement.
{"formula": "C8H10CdCl2N4", "space_group": "Pc", "property": "relaxed structure and formation energy", "method": {"name": "r²SCAN+rVV10", "program": "dft", "known_error": "On molecular and organic crystals with hydrogen in our tests, none with a Hubbard U, it put 14 formation energies 0.1 eV per atom below their measured enthalpies, and made volumes 5% too small, on average. Its competing phases and elements may have used one too. Put on one zero, their energies agreed within 0.13 meV per atom in nine of ten, but about one magnetic run in fifty ended in another state."}, "notes": ["The hull is built from a list of measured and predicted phases of these elements, in the same method. Most of those were relaxed by a learned potential and then loosely by DFT, which in a few left the potential's cell as it was.", "The formation energy leaves out zero-point energy, which matters with so much hydrogen.", "An organic compound can lie far above the hull and still keep, since its bonds change only over high barriers.", "The groups are judged by their atoms' distances, and leave out bonds to metals.", "A label such as C1 counts that element's sites, in the structure's order.", "The formation energy is relative to hcp Cd, graphite, N₂ molecules, H₂ molecules and Cl₂ molecules.", "Our list of phases has no other structure of this formula, so none was compared.", "The gap in r²SCAN+rVV10 is typically 20 to 30% too narrow, by our tests."], "caution": "Some of these results are doubtful; see the notes after them.", "structure": {"cell": {"a": 8.239, "b": 5.765, "c": 12.802, "beta": 112.96}, "sites": [["Cd", "2a", -0.0042, 0.0035, -0.0039], ["C", "2a", 0.0728, 0.4614, 0.8681], ["C", "2a", 0.1992, 0.2331, 0.2818], ["C", "2a", 0.3087, 0.2602, 0.9583], ["C", "2a", 0.3587, 0.4459, 0.9116], ["C", "2a", 0.6065, 0.4206, 0.2337], ["C", "2a", 0.6656, 0.2342, 0.3043], ["C", "2a", 0.7518, 0.2495, 0.6778], ["C", "2a", 0.8937, 0.4478, 0.3264], ["N", "2a", 0.1307, 0.2703, 0.9305], ["N", "2a", 0.2091, 0.4295, 0.355], ["N", "2a", 0.7511, 0.4465, 0.7485], ["N", "2a", 0.8444, 0.252, 0.3614], ["H", "2a", 0.0672, 0.1601, 0.2513], ["H", "2a", 0.2259, 0.2931, 0.2093], ["H", "2a", 0.2946, 0.1013, 0.328], ["H", "2a", 0.3886, 0.1229, 0.0105], ["H", "2a", 0.4849, 0.4952, 0.9118], ["H", "2a", 0.4774, 0.4722, 0.175], ["H", "2a", 0.5932, 0.0895, 0.3181], ["H", "2a", 0.6275, 0.157, 0.6542], ["H", "2a", 0.7675, 0.3123, 0.6019], ["H", "2a", 0.8596, 0.1334, 0.7243], ["Cl", "2a", 0.239, 0.2146, 0.6327], ["Cl", "2a", 0.7688, 0.2193, 0.031]], "relaxed_in": "r²SCAN+rVV10", "before_relaxation": {"source": "a measured one from the Crystallography Open Database", "space_group": "Pc", "cell": {"a": 8.522, "b": 5.153, "c": 15.211, "beta": 116.52}, "sites": [["Cd", "2a", 0, 0.0021, 0], ["C", "2a", 0.0711, 0.4535, 0.87], ["C", "2a", 0.1762, 0.256, 0.2739], ["C", "2a", 0.3093, 0.243, 0.9573], ["C", "2a", 0.3453, 0.415, 0.9005], ["C", "2a", 0.611, 0.379, 0.2357], ["C", "2a", 0.6655, 0.218, 0.3094], ["C", "2a", 0.7561, 0.274, 0.6788], ["C", "2a", 0.8917, 0.443, 0.3292], ["N", "2a", 0.1357, 0.268, 0.9363], ["N", "2a", 0.1943, 0.455, 0.3463], ["N", "2a", 0.7528, 0.472, 0.7476], ["N", "2a", 0.8432, 0.2505, 0.3703], ["H", "2a", 0.0593, 0.1872, 0.2459], ["H", "2a", 0.1987, 0.3316, 0.2229], ["H", "2a", 0.2588, 0.1192, 0.3053], ["H", "2a", 0.3887, 0.1282, 0.0025], ["H", "2a", 0.4525, 0.4378, 0.8992], ["H", "2a", 0.4979, 0.3913, 0.1848], ["H", "2a", 0.5946, 0.0974, 0.3199], ["H", "2a", 0.6725, 0.1405, 0.671], ["H", "2a", 0.7276, 0.3526, 0.6163], ["H", "2a", 0.8716, 0.199, 0.7043], ["Cl", "2a", 0.2464, 0.205, 0.6302], ["Cl", "2a", 0.7725, 0.2152, 0.0246]]}}, "values": {"formation_energy_eV_per_atom": -0.213, "energy_above_hull_meV_per_atom": 193, "cohesive_energy_eV_per_atom": 4.54, "band_gap_eV": 4.09, "gap_is_direct": true, "least_direct_gap_eV": 4.09, "density_g_per_cm3": 2.05, "volume_Å3_per_atom": 11.2, "magnetic_order": "none", "covalent_groups_of_non_metals_per_formula_unit": {"C8H10N4": 1}, "dimensions_of_bonding": 1, "is_polar": true, "nearest_neighbours_Å": {"C–H": 1.08, "C–N": 1.33, "Cd–N": 2.24, "Cd–Cl": 2.43}, "neighbours": {"Cd": "2 N at 2.24 Å and 2 Cl at 2.43 Å [CdN₂Cl₂ tetrahedron, angles 104 to 128°]", "C1 and C8": "2 N at 1.33 to 1.35 Å and 1 C at 1.46 Å", "C2 and C7": "3 H at 1.09 Å and 1 N at 1.45 Å", "C3, C4, C5 and C6": "1 H at 1.08 Å, 1 C at 1.37 Å and 1 N at 1.37 Å (C–C–N 106 to 109°)", "N1 and N4": "2 C at 1.33 to 1.37 Å (107° apart) and 1 Cd at 2.24 Å", "N2 and N3": "3 C at 1.35 to 1.45 Å", "H1, H2, H3, H4, H5, H6, H7, H8, H9 and H10": "1 C at 1.08 to 1.09 Å", "Cl1 and Cl2": "1 Cd at 2.43 Å"}, "lowest_mixture_of_other_formulas": [{"formula": "Cd(NH3)2Cl2", "space_group": "C2/m", "share_of_atoms": 0.44, "formation_energy_eV_per_atom": -0.738, "structure_is_from": "the Materials Project"}, {"formula": "C", "share_of_atoms": 0.3}, {"formula": "NH3", "space_group": "P2_13", "share_of_atoms": 0.16, "formation_energy_eV_per_atom": -0.365, "structure_is_from": "the Materials Project"}, {"formula": "C3H6N6", "space_group": "P2_1/c", "share_of_atoms": 0.1, "formation_energy_eV_per_atom": -0.23}], "energy_above_that_mixture_meV_per_atom": 193}, "measured": ["The calculation began from the structure of COD 1100976 (Inorganic Chemistry, 2005, doi:10.1021/ic048280x)."], "notes_on_the_results": {"notes": ["DFT reaches this structure both by itself and after a learned potential has taken the relaxation's first steps. No distortion of lower symmetry was looked for, except any that an order of spins or orbitals brings, so the crystal may be unstable against one.", "The crystal's relaxation moved far from the starting structure.", "Its volume ends 6% smaller and its cell's c ends 16% shorter than in the measured structure from which it began. The calculation leaves out thermal and zero-point expansion.", "The strongest bonds, judged by their lengths, form chains, and the shortest contact between those is H–H at 2.50 Å. Between atoms other than H it is C–Cl at 3.30 Å.", "No moments survive from a start with parallel spins.", "The band gap is direct, at the zone-boundary point k = (0.5, 0, 0). Here k is in the reciprocal axes of the conventional cell."]}, "run_times": {"relaxation_and_ground_state": ["The learned potential PET-MAD, first guess at the structure, which DFT may not use (50 atoms): 54 s on 4 vCPUs (AMD EPYC).", "r²SCAN+rVV10 single point, 2 runs (50 atoms, 18 k-points, spin-polarised): 18 to 20 s each on 16 vCPUs (AMD EPYC).", "r²SCAN+rVV10 relaxation, 5 runs (50 atoms): from 14 s (12 k-points, 2 steps) to 56 s (18 k-points, 13 steps) on 16 vCPUs (AMD EPYC), summing to 2.4 min.", "r²SCAN+rVV10 single point with band energies, 3 runs (50 atoms, 18 k-points): from 22 s (bands at 11 k-points) to 42 s (bands at 56 k-points) on 16 vCPUs (AMD EPYC), summing to 89 s.", "Together these used 75 vCPU-minutes."]}}